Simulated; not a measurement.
{"subject": "A step of wet etching: the Ge–O bond of Ge(GeH₃)₃–OGeH₃, attacked in water by H₃O⁺ (hydrolysis), with 3 further water molecules", "context": "The cluster is a free molecule that stands for one site of germanium's native oxide, with no lattice to hold it. The etchant is met in acid baths. Clusters and etchants are crossed systematically, so this needn't be a workable etch, and one step's rate isn't a film's etch rate.", "cluster_smiles": "[GeH3][Ge:1]([GeH3])([GeH3])[O:2][GeH3]", "etchant_smiles": "[OH3+:3]", "numbered_atoms": "1 is the centre, 2 leaves it, and 3 or an atom like it attacks. Protons on N, O, S and halogens are free to move, so the names are of the starting forms.", "total_charge": 1, "method": {"search": "A learned potential (OrbMol-v2), with a correction for the solvent that we fitted to DFT, searched at random for the complexes, intermediates and saddles, with protons passing directly or by way of the other molecules. It kept only paths on which the named etchant breaks the named bond, though a water may bind the centre too, and which leave the cluster's other bonds whole. So an attack by another of the molecules, on another bond or on a capping group may be faster. Most of that search ran on a quicker network that we taught to copy the potential, which then refined the lowest. All structures are closed shells, so no path by way of radicals, or of the solid's own electrons and holes, was searched.", "structures_and_vibrations": "B3LYP-D4 in PySCF, in a C-PCM continuum of water with SMD's radii (but at least 2 Å for metals), then converged the lowest candidates, followed each saddle downhill to both its ends by relaxations in short steps, and gave the vibrations, by differences of its forces. Its basis is def2-SVP on H to F, and def2-TZVP on heavier atoms without the main groups' f functions, with diffuse functions on N, chalcogens and halogens. Every structure, vibration and energy here is from DFT or beyond. ", "energies": "Final energies are single points by PySCF, in the def2-TZVPD basis with density fitting, in SMD's continuum of water at 25 °C, with SMD18's radii for Br and I and at least 2 Å for each metal. Elements past Kr have def2's scalar-relativistic core potentials, and there is no other relativity, no spin–orbit coupling and no counterpoise correction. The second continuum is C-PCM, with 1.2 times the van der Waals radii (1.32 Å for H, and at least 2.4 Å for metals) and no surface tensions. The values in a vacuum are on the same structures. There most ions with two or more negative charges don't bind their last electrons, which only the basis holds in.", "charges_and_bond_orders": "Charges, Wiberg's bond orders (both in intrinsic atomic orbitals) and frontier levels are ωB97M-V's in SMD. Atoms are numbered by their lines in that point's own structure, and angles are in degrees.", "free_energies": "A free energy adds to each method's energy the zero-point and thermal terms of a rigid rotor and harmonic oscillator, with Grimme's free-rotor entropy for soft modes, at 1 mol/L. Each state is the lowest arrangement that was found for it, with no symmetry number or entropy of conformers, so values are for one bond. Changes of conformer and of hydrogen bonds, the moves of protons away from an intermediate's centre or within the reactants' and products' complexes, and a metal's uptake of water are all taken to be fast.", "barriers_and_rates": "The barrier is the largest rise in free energy along the path, from the separate reactants, their complex, or any intermediate that is reached before that rise's top. B3LYP-D4, with estimated thermal terms, judges which minima off the path are so reached. But where such a minimum seemed deep enough to raise the barrier, and its way in lay within about 30 kJ/mol of that top, ωB97M-V at 25 °C settles it for all methods. Every method's barrier is along the path that is lowest by ωB97M-V, which needn't be its own lowest. Rates are Eyring's, with no tunnelling or recrossing. The continuum is that of pure water at 25 °C at every temperature, which is a rough stand-in for a hot or concentrated bath, and its own entropy is counted in the energy. Bringing molecules together costs a gas's entropy here, so a barrier from the separate reactants probably grows too fast with temperature, by roughly 15 kJ/mol in 100 K, and these rates give no reliable activation energy."}, "known_errors": "These calculations missed their check against measurements, in every method. On 31 measured rates of molecules in water, ωB97M-V's barriers are 13 kJ/mol (17%) off on average, which is over a hundredfold in rate. It orders 49 of 53 clearly different pairs of molecules' rates rightly, but its differences are about as far off as the measured ones are large. Against 19 etch rates of Si, Ge and their compounds, each taken as one site's barrier, it's 27 kJ/mol (30%) off, and orders only 16 of 21 clear pairs rightly, so it doesn't predict selectivities. Its 22 activation energies are 30 kJ/mol (51%) too low on average. No molecule tested an oxidation, fluoride's attack on Si, or any bond of Si or Ge but Si–O, and nothing tested HfO₂, ZrO₂, a low-k film or any III–V compound but AlN. Water's own path also runs in such a bath, so a barrier above water's doesn't mean that this etchant slows the step. In our own tests, three new searches in place of the one, with an earlier and less thorough way of following them up, moved 102 barriers by 4 kJ/mol (6%) on average, 13 of them by over 10, and by at most 26. Converging and vibrating the structures again in a triple-zeta basis on every atom moved 21 smaller cases' barriers by 1.2 kJ/mol (1.4%) on average, and by at most 4. The forces leave out the grid's response. Adding it, on a finer grid, moved 34 structures' free energies by 0.3 kJ/mol on average (0.4% of a typical barrier), and by at most 3.", "separate_reactants": {"about": "The zero of every level is the cluster alone at 1 mol/L, and the etchant together with its waters at 1 mol/L, each in the continuum.", "cluster": {"centre": "Ge3", "centre's_charge": 0.45, "centre's_neighbours": [{"atoms": "Ge3–O2", "group": "O(Ge), which leaves", "length_ang": 1.835, "bond_order": 0.74, "charge": -0.94, "hydrogen_bonds_accepted": 0}, {"atoms": "Ge3–Ge4", "group": "GeH₃", "length_ang": 2.442, "bond_order": 0.96, "charge": 0.28, "angle_from_the_leaving_atom": 103}, {"atoms": "Ge3–Ge5", "group": "GeH₃", "length_ang": 2.449, "bond_order": 0.95, "charge": 0.25, "angle_from_the_leaving_atom": 108}, {"atoms": "Ge3–Ge6", "group": "GeH₃", "length_ang": 2.45, "bond_order": 0.95, "charge": 0.25, "angle_from_the_leaving_atom": 108}], "highest_filled_eV": -8.904, "lowest_empty_eV": 1.01}, "etchant_with_its_waters": {"molecules": "H₃O⁺ + 3 H₂O", "highest_filled_eV": -12.24, "imaginary_modes_counted_as_real_per_cm": ["30i"]}}, "mechanism": "associative: the centre takes a new group, and the bond breaks afterwards", "lowest_path_found": [{"point": "the reactants' complex", "molecules": "Ge₅H₁₂O + H₃O⁺ + 3 H₂O", "free_energy_at_25_C_kJ_per_mol": {"ωB97M-V": 17.3, "PBE0-D3(BJ)": 10.9, "r²SCAN-D4": 14.9, "LC-ωPBE-D3(BJ)": 14.2, "ωB97M-V in C-PCM": 42.1}, "energy_without_thermal_terms_by_ωB97M-V_kJ_per_mol": -55.5, "centre": "Ge2", "centre's_charge": 0.41, "centre's_neighbours": [{"atoms": "Ge2–O5", "group": "O(Ge), which leaves", "length_ang": 1.874, "bond_order": 0.68, "charge": -0.85, "hydrogen_bonds_accepted": 2}, {"atoms": "Ge2–Ge1", "group": "GeH₃", "length_ang": 2.449, "bond_order": 0.96, "charge": 0.28, "angle_from_the_leaving_atom": 105}, {"atoms": "Ge2–Ge3", "group": "GeH₃", "length_ang": 2.449, "bond_order": 0.96, "charge": 0.28, "angle_from_the_leaving_atom": 107}, {"atoms": "Ge2–Ge4", "group": "GeH₃", "length_ang": 2.446, "bond_order": 0.97, "charge": 0.28, "angle_from_the_leaving_atom": 104}]}, {"point": "held point 1", "what": "No lower saddle was found for this part, in which Ge2–O10 forms. In its place this is the structure relaxed with Ge2–O10 held apart, from which DFT falls to the bonded side when it's let go.", "force_left_on_that_bond_eV_per_ang": 0.06, "free_energy_at_25_C_kJ_per_mol": {"ωB97M-V": 29.4, "PBE0-D3(BJ)": 38.3, "r²SCAN-D4": 43.1, "LC-ωPBE-D3(BJ)": 33.1, "ωB97M-V in C-PCM": 50.2}, "energy_without_thermal_terms_by_ωB97M-V_kJ_per_mol": -36.2, "centre": "Ge2", "centre's_charge": 0.38, "centre's_neighbours": [{"atoms": "Ge2–O5", "group": "OH(Ge), which leaves", "length_ang": 1.959, "bond_order": 0.55, "charge": -0.75, "hydrogen_bonds_accepted": 0}, {"atoms": "Ge2–Ge1", "group": "GeH₃", "length_ang": 2.451, "bond_order": 0.97, "charge": 0.3, "angle_from_the_leaving_atom": 103}, {"atoms": "Ge2–Ge3", "group": "GeH₃", "length_ang": 2.449, "bond_order": 0.97, "charge": 0.31, "angle_from_the_leaving_atom": 98}, {"atoms": "Ge2–Ge4", "group": "GeH₃", "length_ang": 2.453, "bond_order": 0.96, "charge": 0.29, "angle_from_the_leaving_atom": 99}, {"atoms": "Ge2–O10", "group": "OH₂", "length_ang": 3.458, "bond_order": 0, "charge": -0.83, "hydrogen_bonds_accepted": 0, "angle_from_the_leaving_atom": 167}]}, {"point": "intermediate 1", "what": "an adduct", "molecules": "Ge₅H₁₅O₂⁺ + 3 H₂O", "free_energy_at_25_C_kJ_per_mol": {"ωB97M-V": 19.1, "PBE0-D3(BJ)": 26.5, "r²SCAN-D4": 30.8, "LC-ωPBE-D3(BJ)": 24.2, "ωB97M-V in C-PCM": 27.6}, "energy_without_thermal_terms_by_ωB97M-V_kJ_per_mol": -48.3, "centre": "Ge2", "centre's_charge": 0.37, "centre's_neighbours": [{"atoms": "Ge2–O5", "group": "OH(Ge), which leaves", "length_ang": 2.416, "bond_order": 0.2, "charge": -0.81, "hydrogen_bonds_accepted": 0}, {"atoms": "Ge2–Ge1", "group": "GeH₃", "length_ang": 2.442, "bond_order": 0.97, "charge": 0.31, "angle_from_the_leaving_atom": 88}, {"atoms": "Ge2–Ge3", "group": "GeH₃", "length_ang": 2.438, "bond_order": 0.97, "charge": 0.31, "angle_from_the_leaving_atom": 84}, {"atoms": "Ge2–Ge4", "group": "GeH₃", "length_ang": 2.446, "bond_order": 0.97, "charge": 0.3, "angle_from_the_leaving_atom": 86}, {"atoms": "Ge2–O9", "group": "OH₂", "length_ang": 2.084, "bond_order": 0.42, "charge": -0.7, "hydrogen_bonds_accepted": 0, "angle_from_the_leaving_atom": 178}]}, {"point": "saddle 1", "what": "Between the two ends of its descents, Ge2–O5 breaks and H30 moves from O10 to O8.", "unstable_mode_per_cm": "470i", "that_mode_mostly_changes": ["O10–H30", "O8–H30"], "free_energy_at_25_C_kJ_per_mol": {"ωB97M-V": 21.4, "PBE0-D3(BJ)": 23.4, "r²SCAN-D4": 25.9, "LC-ωPBE-D3(BJ)": 20.2, "ωB97M-V in C-PCM": 34.9}, "energy_without_thermal_terms_by_ωB97M-V_kJ_per_mol": -33.4, "centre": "Ge2", "centre's_charge": 0.4, "centre's_neighbours": [{"atoms": "Ge2–O5", "group": "OH(Ge), which leaves", "length_ang": 2.734, "bond_order": 0.09, "charge": -0.84, "hydrogen_bonds_accepted": 0}, {"atoms": "Ge2–Ge1", "group": "GeH₃", "length_ang": 2.442, "bond_order": 0.97, "charge": 0.3, "angle_from_the_leaving_atom": 78}, {"atoms": "Ge2–Ge3", "group": "GeH₃", "length_ang": 2.44, "bond_order": 0.96, "charge": 0.28, "angle_from_the_leaving_atom": 78}, {"atoms": "Ge2–Ge4", "group": "GeH₃", "length_ang": 2.443, "bond_order": 0.97, "charge": 0.29, "angle_from_the_leaving_atom": 84}, {"atoms": "Ge2–O10", "group": "OH", "length_ang": 1.949, "bond_order": 0.56, "charge": -0.76, "hydrogen_bonds_accepted": 1, "angle_from_the_leaving_atom": 179}], "other_changing_bonds": [{"atoms": "O8–H30", "length_ang": 1.171, "bond_order": 0.46}, {"atoms": "O10–H30", "length_ang": 1.245, "bond_order": 0.39}]}, {"point": "the products' complex", "molecules": "Ge₄H₁₁O⁺ + GeH₄O + 3 H₂O", "free_energy_at_25_C_kJ_per_mol": {"ωB97M-V": 18.7, "PBE0-D3(BJ)": 14.5, "r²SCAN-D4": 21.1, "LC-ωPBE-D3(BJ)": 18.3, "ωB97M-V in C-PCM": 35.3}, "energy_without_thermal_terms_by_ωB97M-V_kJ_per_mol": -52.8, "centre": "Ge2", "centre's_charge": 0.4, "centre's_neighbours": [{"atoms": "Ge2–O5", "group": "OH(Ge), which leaves", "length_ang": 3.74, "bond_order": 0, "charge": -0.82, "hydrogen_bonds_accepted": 1}, {"atoms": "Ge2–Ge1", "group": "GeH₃", "length_ang": 2.446, "bond_order": 0.96, "charge": 0.29}, {"atoms": "Ge2–Ge3", "group": "GeH₃", "length_ang": 2.448, "bond_order": 0.97, "charge": 0.3}, {"atoms": "Ge2–Ge4", "group": "GeH₃", "length_ang": 2.443, "bond_order": 0.97, "charge": 0.31}, {"atoms": "Ge2–O7", "group": "OH₂", "length_ang": 1.93, "bond_order": 0.59, "charge": -0.69, "hydrogen_bonds_accepted": 0}], "imaginary_modes_counted_as_real_per_cm": ["18i"]}], "barrier": {"at_25_C_kJ_per_mol": {"ωB97M-V": 29.4, "PBE0-D3(BJ)": 38.3, "r²SCAN-D4": 43.1, "LC-ωPBE-D3(BJ)": 33.1, "ωB97M-V in C-PCM": 50.2}, "range_over_the_methods_kJ_per_mol": 20.8, "that_range_as_percent_of_ωB97M-V's_barrier": 71, "by_ωB97M-V_it_runs": "from the separate reactants to held point 1", "its_parts_by_ωB97M-V_kJ_per_mol": {"energy_in_a_vacuum": -33.6, "the_continuum": -2.6, "zero_point_energy": 8.2, "thermal_enthalpy": 0.1, "minus_T_times_entropy": 57.3}, "the_same_rise_by_the_structures'_B3LYP-D4_kJ_per_mol": 31.0}, "rates": [{"celsius": 25, "barrier_by_ωB97M-V_kJ_per_mol": 29.4, "log10_of_the_rate_per_second_with_1_mol_per_L_of_etchant": {"ωB97M-V": 7.6, "PBE0-D3(BJ)": 6.1, "r²SCAN-D4": 5.2, "LC-ωPBE-D3(BJ)": 7.0, "ωB97M-V in C-PCM": 4.0}, "log10_of_the_dilute_rate_constant_from_the_separate_reactants_by_ωB97M-V_L_per_mol_s": 7.6}, {"celsius": 80, "barrier_by_ωB97M-V_kJ_per_mol": 39.6, "log10_of_the_rate_per_second_with_1_mol_per_L_of_etchant": {"ωB97M-V": 7.0, "PBE0-D3(BJ)": 5.7, "r²SCAN-D4": 5.0, "LC-ωPBE-D3(BJ)": 6.5, "ωB97M-V in C-PCM": 3.9}}, {"celsius": 160, "barrier_by_ωB97M-V_kJ_per_mol": 54.1, "log10_of_the_rate_per_second_with_1_mol_per_L_of_etchant": {"ωB97M-V": 6.4, "PBE0-D3(BJ)": 5.4, "r²SCAN-D4": 4.8, "LC-ωPBE-D3(BJ)": 6.0, "ωB97M-V in C-PCM": 3.9}}], "net_reaction": {"about": "That bond's reaction with the neutral reagent, between separate molecules in the continuum with no explicit water, each at 1 mol/L but for water, which is pure. Against eight measured equilibria, ωB97M-V's net reactions are 28 kJ/mol (109%) too favourable for the four in which HF replaces a borate's OH, and 6 (47%) off on average for the rest.", "smiles": "O + [GeH3][O][Ge]([GeH3])([GeH3])[GeH3] >> [OH][GeH3] + [OH][Ge]([GeH3])([GeH3])[GeH3]", "free_energy_at_25_C_kJ_per_mol": {"ωB97M-V": -5.0, "PBE0-D3(BJ)": -4.1, "r²SCAN-D4": -5.6, "LC-ωPBE-D3(BJ)": -2.0, "ωB97M-V in C-PCM": -2.6}, "energy_without_thermal_terms_by_ωB97M-V_kJ_per_mol": 12.6}, "starts_in_the_search": 11335, "doubts": ["Some of these results are doubtful; see the notes after them."], "series": ["Ge–OGeH₃, with GeH₃ or OH on the centre, in which what changes is the number of OH groups on the centre", "Ge(GeH₃)₃–OGeH₃ with each etchant"], "structures_ang": {"the separate cluster": ["Ge 2.387 -1.507 -0.501", "O 1.353 -0.585 0.665", "Ge -0.249 0.225 0.286", "Ge -0.897 1.212 2.424", "Ge -1.813 -1.510 -0.451", "Ge 0.155 1.908 -1.448", "H 3.630 -1.904 0.311", "H 1.597 -2.738 -0.983", "H 2.737 -0.577 -1.678", "H -2.254 1.930 2.282", "H 0.157 2.238 2.891", "H -1.028 0.118 3.505", "H -3.243 -0.932 -0.512", "H -1.806 -2.697 0.536", "H -1.444 -2.039 -1.852", "H -1.063 2.850 -1.552", "H 0.382 1.256 -2.827", "H 1.399 2.751 -1.096"], "the reactants' complex": ["Ge 1.381 1.500 -2.266", "Ge -0.490 0.346 -1.186", "Ge -2.688 1.033 -2.018", "Ge -0.299 -2.092 -1.127", "O -0.405 0.858 0.614", "Ge -0.749 2.563 1.217", "O 3.337 -0.935 -0.014", "O 0.425 -2.120 2.932", "O 1.614 -0.180 1.770", "O -1.886 -1.015 2.053", "H 0.930 2.849 -2.860", "H 1.951 0.626 -3.401", "H 2.491 1.761 -1.228", "H -3.800 0.466 -1.114", "H -2.812 2.569 -2.065", "H -2.866 0.474 -3.444", "H 0.882 -2.561 -0.259", "H -1.599 -2.708 -0.569", "H -0.093 -2.595 -2.570", "H -0.186 2.567 2.642", "H -2.272 2.739 1.164", "H -0.014 3.521 0.268", "H 2.904 -1.555 -0.624", "H 1.220 -1.009 2.240", "H 3.578 -0.173 -0.567", "H -0.489 -1.847 2.646", "H 0.586 -2.975 2.503", "H 0.820 0.267 1.282", "H 2.283 -0.487 1.065", "H -2.323 -1.571 1.389", "H -1.430 -0.316 1.527"], "held point 1": ["Ge -3.079 0.284 -1.344", "Ge -0.867 0.114 -0.303", "Ge -0.924 0.663 2.084", "Ge 0.570 -1.575 -1.352", "O 0.038 1.736 -0.923", "Ge 0.127 2.461 -2.660", "O 2.227 1.842 0.479", "O 0.642 -2.448 2.417", "O 2.653 -0.825 1.407", "O -1.793 -2.895 1.129", "H -3.897 -0.941 -0.895", "H -3.788 1.573 -0.891", "H -2.947 0.277 -2.878", "H 0.477 0.683 2.712", "H -1.536 2.077 2.168", "H -1.831 -0.328 2.829", "H 1.906 -0.898 -1.710", "H -0.121 -2.041 -2.650", "H 0.822 -2.792 -0.452", "H 1.265 3.473 -2.529", "H 0.425 1.266 -3.568", "H -1.265 3.060 -2.848", "H 2.999 2.179 -0.005", "H 0.905 1.844 -0.409", "H 2.138 2.422 1.254", "H 0.469 -2.103 3.305", "H 1.311 -1.832 2.034", "H 3.094 -1.278 0.674", "H 2.476 0.079 1.071", "H -0.918 -2.710 1.543", "H -1.578 -3.369 0.313"], "intermediate 1": ["Ge -0.478 -1.361 -2.495", "Ge 0.318 -0.089 -0.568", "Ge 2.605 -0.298 0.249", "Ge -1.042 1.773 0.248", "O 1.271 1.494 -2.126", "Ge 2.496 1.263 -3.484", "O -2.749 -0.480 3.495", "O -3.081 -1.315 0.915", "O -0.457 -1.488 0.769", "O 0.051 -0.678 3.279", "H 0.504 -2.501 -2.826", "H -0.626 -0.441 -3.719", "H -1.848 -1.968 -2.136", "H 3.039 1.041 0.874", "H 3.542 -0.629 -0.928", "H 2.700 -1.412 1.310", "H -1.010 1.788 1.788", "H -0.490 3.109 -0.286", "H -2.502 1.604 -0.220", "H 1.986 2.083 -4.678", "H 3.851 1.761 -2.961", "H 2.452 -0.247 -3.721", "H 1.254 2.403 -1.786", "H -3.000 0.439 3.673", "H -1.766 -0.483 3.512", "H -3.083 -0.963 1.842", "H -3.348 -0.565 0.361", "H -1.466 -1.478 0.760", "H -0.208 -1.253 1.704", "H 0.536 -1.263 3.884", "H 0.551 0.154 3.271"], "saddle 1": ["Ge -1.329 -1.139 -3.031", "Ge -0.580 -0.136 -0.935", "Ge 0.190 2.177 -1.035", "Ge 0.500 -1.670 0.630", "O 1.774 -0.363 -2.306", "Ge 3.472 -0.080 -1.679", "O 0.328 1.823 2.595", "O -2.063 0.704 2.323", "O -2.014 -1.555 3.717", "O -2.275 0.031 0.012", "H -0.730 -0.370 -4.225", "H -2.868 -1.085 -3.117", "H -0.875 -2.610 -3.110", "H 0.313 2.626 -2.505", "H -0.817 3.099 -0.314", "H 1.566 2.314 -0.358", "H 1.214 -0.918 1.769", "H -0.586 -2.580 1.243", "H 1.523 -2.549 -0.109", "H 3.932 1.297 -2.183", "H 4.358 -1.216 -2.217", "H 3.307 -0.135 -0.159", "H 1.676 -0.067 -3.224", "H 0.958 1.289 2.084", "H 0.368 2.704 2.190", "H -1.167 1.144 2.425", "H -2.037 -0.132 2.877", "H -1.667 -1.460 4.618", "H -1.390 -2.152 3.272", "H -2.181 0.392 1.200", "H -2.902 0.612 -0.449"], "the products' complex": ["Ge 1.973 0.041 0.926", "Ge 0.954 -0.884 -1.096", "Ge 0.495 -3.288 -1.064", "Ge 1.893 -0.041 -3.188", "O -2.068 -0.340 1.039", "Ge -2.097 -1.952 1.919", "O -0.827 -0.141 -1.149", "O -0.985 1.688 2.529", "O -0.259 3.558 0.600", "O -0.793 2.347 -1.757", "H 2.034 1.576 0.833", "H 1.172 -0.370 2.175", "H 3.403 -0.522 1.033", "H -1.027 -3.501 -0.995", "H 1.048 -3.933 -2.349", "H 1.167 -3.936 0.160", "H 1.032 -0.512 -4.375", "H 1.943 1.499 -3.168", "H 3.320 -0.599 -3.333", "H -2.657 -1.667 3.321", "H -0.660 -2.487 1.959", "H -3.027 -2.814 1.060", "H -1.348 -0.242 -0.254", "H -0.831 0.856 -1.400", "H -1.705 0.384 1.607", "H -1.548 2.039 3.238", "H -0.201 1.332 2.980", "H -0.496 2.915 1.308", "H 0.699 3.680 0.691", "H -0.031 2.490 -2.341", "H -0.571 2.824 -0.911"]}, "notes_on_the_results": {"doubts": ["The highest point of the climb is held point 1, and no saddle, so the barrier is only a rough one."]}, "run_times": ["search by a learned potential (OrbMol-v2) plus a model of solvation (31 atoms): 640 s on 32 vCPUs (AMD EPYC).", "convergence of saddles, with the descents to their ends, by B3LYP-D4 in C-PCM water, in PySCF, 2 runs (31 atoms): 1,301 to 1,545 s each on 16 vCPUs (AMD EPYC).", "relaxation of the lowest candidates by B3LYP-D4 in C-PCM water, in PySCF, 4 runs (31 atoms): 153 to 1,113 s each on 16 vCPUs (AMD EPYC, Intel Xeon).", "vibrations by B3LYP-D4 in C-PCM water, in PySCF, 5 runs (31 atoms): 1,308 to 1,893 s each on 32 vCPUs (AMD EPYC, Intel Xeon).", "search by a learned potential (OrbMol-v2) plus a model of solvation, 3 runs (13 to 18 atoms): 31 to 310 s each on 16 vCPUs (AMD EPYC).", "relaxation of the lowest candidates by B3LYP-D4 in C-PCM water, in PySCF, 2 runs (15 to 18 atoms): 80 to 352 s each on 8 vCPUs (AMD EPYC).", "vibrations by B3LYP-D4 in C-PCM water, in PySCF, 2 runs (15 to 18 atoms): 257 to 537 s each on 16 vCPUs (AMD EPYC).", "relaxation of the lowest candidates by B3LYP-D4 in C-PCM water, in PySCF, 3 runs (3 to 13 atoms): 17 to 107 s each on 4 vCPUs (AMD EPYC).", "vibrations by B3LYP-D4 in C-PCM water, in PySCF, 3 runs (3 to 13 atoms): 7 to 149 s each on 4 vCPUs (AMD EPYC, Intel Xeon).", "search by a learned potential (OrbMol-v2) plus a model of solvation, 2 runs (3 to 6 atoms): 10 to 14 s each on 4 vCPUs (AMD EPYC).", "def2-TZVPD single points in PySCF, in four functionals in SMD water, and in ωB97M-V also in C-PCM and a vacuum, 5 runs (31 atoms): 864 to 1,133 s each on 8 vCPUs (AMD EPYC, Intel Xeon).", "def2-TZVPD single points in PySCF, in four functionals in SMD water, and in ωB97M-V also in C-PCM and a vacuum, 5 runs (3 to 18 atoms): 18 to 610 s each on 4 vCPUs (AMD EPYC)."]}